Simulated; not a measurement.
{"formula": "Cu2HgSiTe3Se", "space_group": "Cm", "property": "point defect", "of": {"defect": "La on Hg's site"}, "method": {"name": "r²SCAN+rVV10 supercell at one k-point, searched from several starting structures in PBEsol, corrected for its size, and set against HSE06's band edges", "program": "VASP 6.6.1, with our DFT code for the band edges and the permittivity, and pydefect 0.10.1 for the correction", "known_error": "Twenty donors' levels were 0.15 eV from measured ones on average, but the seven deeper than 0.1 eV were 0.4 off and the worst 1.4; formation energies were 0.5 eV off for Schottky and Frenkel pairs, nearly all in halides, and a like calculation of neutral oxygen vacancies was 0.8 eV off."}, "notes": ["Charges from +1 to −1 were calculated, in a supercell of 48 atoms whose images lie 11.1 Å apart. There, at one mean-value k-point, away from Γ, VASP relaxed eleven defect structures with PBEsol, and then, with r²SCAN+rVV10, the best at each charge that the defect held. A relaxation stops, often at its first step in the second functional, once it is predicted to gain under 4 meV more in the first or 8 meV in the second, and that gain is counted. One that runs out of steps may have up to 50 meV left. The size correction (after Kumagai and Oba) uses a static permittivity of 12.6 to 16.6 by axis, from our DFT code's perturbation theory with r²SCAN. That functional gives this crystal a direct gap of only 0.27 eV, so the permittivity is a rough one, from a coarse k-mesh that avoids the points of high symmetry.", "The remaining notes are on the crystal's structure and ground state.", "r²SCAN+rVV10 puts Cu's and Ag's filled d levels too high, so such a compound's gap is typically 0.6 to 1.1 eV too narrow, and can close.", "With spin–orbit coupling a gap in r²SCAN+rVV10 is usually too narrow, so it needn't be nearer the real one than the gap without."], "caution": "Some of these results are doubtful; see the notes after them.", "structure": {"cell": {"a": 8.51, "b": 8.543, "c": 7.121, "beta": 126.05}, "sites": [["Cu", "4b", 0, 0.2365, 0], ["Hg", "2a", 0.5011, 0, 0.4891], ["Si", "2a", 0.0069, 0, 0.4757], ["Te", "2a", 0.6368, 0, 0.2091], ["Te", "4b", 0.1328, 0.2275, 0.7585], ["Se", "2a", 0.0989, 0, 0.2275]], "relaxed_in": "r²SCAN+rVV10", "starting_structure": "a calculated one from the Open Quantum Materials Database"}, "values": {"host_band_gap_eV": 0.7, "stable_charges": [1, 0], "transition_levels": [{"charges": "+1/0", "above_valence_band_eV": 0.7, "below_conduction_band_eV": 0.01, "kind": "shallow donor"}], "formation_energy_with_fermi_level_at_valence_band_top_eV": {"+1": 1.68, "0": 2.38}, "formation_energy_with_fermi_level_in_mid_gap_eV": 2.03, "growth_for_these_energies": {"favours_the_defect": "most", "chemical_potentials_from_elements_at_0_K_eV": {"La": -5.27, "Hg": -0.19}, "in_equilibrium_with": ["the phases into which the crystal would decompose, in its place", "solid Cu₄Si from our own calculations", "solid Cu₇Te₄ from OQMD", "solid HgTe from the Materials Project", "solid SiSe₂ (structure by analogy)", "solid Cu₃SiTe₄ from Alexandria", "solid La₃CuSiSe₇ from the Materials Project"]}}, "ground_state": {"method": "r²SCAN+rVV10", "program": "our DFT code", "energy_above_hull_meV_per_atom": 23, "magnetic_order": "none"}, "notes_on_the_results": {"notes": ["Aligned by the mean electrostatic potential, HSE06's valence-band top lies 0.43 eV below r²SCAN+rVV10's, and its conduction-band bottom 0.14 eV above r²SCAN+rVV10's, whose gap is 0.14 eV with the supercell's settings. Spin–orbit coupling is left out, and may narrow that gap by up to a few tenths of an eV. Unless it is said below, a deep level stays put while those edges move, so its depth changes by that edge's shift.", "The level (+1/0) is shallow: no deeper state of its electron was found by a search that began in PBEsol, and a hydrogen-like model with a calculated band mass of 0.16 free-electron masses binds it by under 0.01 eV.", "At a charge of +1, it has 1 Se at 2.83 Å, 5 Te at 3.05 to 3.56 Å and 2 Cu at 3.37 to 3.40 Å, where Hg had 1 Se at 2.77 Å and 3 Te at 2.80 to 2.83 Å, and lies 1.2 Å off the site.", "These energies put the crystal 23 meV per atom above its competing phases of other formulas, which is within the functional's error, so it is taken as level with them, which narrows the chemical potentials' range or fixes them.", "Where La has a partly filled d or f shell, its levels are less sure, since r²SCAN misplaces such a shell. At a charge of −1 the extra electrons spread widely from each of the search's usual starting structures that settled in PBEsol, whose conduction band lies too low. So four distorted starting structures were relaxed again at a k-point where that band lies 0.39 eV higher. The lowest structure that kept those electrons localised gave no such state back at the usual k-point, with its atoms held. A DX centre isn't ruled out.", "With so narrow a gap in r²SCAN the bands are far from parabolic, so the band mass is rough, and so is a shallow level's depth. Only the nearest neighbours are listed, so longer bonds may be left out."]}, "run_times": {"this_property": ["Our DFT code, r²SCAN single point, 2 runs (8 atoms): 12 s (48 k-points) and 28 s (200 k-points) on 4 vCPUs (AMD EPYC).", "Our DFT code, r²SCAN single point with band energies (8 atoms, 5×5×5 k-mesh, bands at 172 k-points): 15 s on 16 vCPUs (AMD EPYC).", "Our DFT code, r²SCAN single point with band energies, 3 runs (8 atoms): from 11 s (100 k-points, bands at 4 k-points) to 20 s (5×5×5 k-mesh, bands at 5 k-points) on 4 vCPUs, summing to 51 s.", "Our DFT code, HSE06 single point with band energies, 2 runs (8 atoms, 75 k-points): 2.1 min (bands at 2 k-points) and 2.1 min (bands at 5 k-points) on 16 vCPUs (AMD EPYC).", "Our DFT code, HSE06 single point (8 atoms, 75 k-points): 81 s on 16 vCPUs (AMD EPYC).", "Our DFT code, r²SCAN DFPT permittivity and Born charges with their ground state (8 atoms, 45 k-points): 13 min on 4 vCPUs (Intel Xeon 6975P-C).", "Our DFT code, r²SCAN DFPT Γ-point phonons with their ground state (8 atoms, 45 k-points): 39 min on 4 vCPUs (AMD EPYC 9R45).", "pydefect, finite-size charge corrections, 11 runs: 2 to 3 s each on 4 vCPUs (AMD EPYC), summing to 31 s.", "Its runs, timed or not, include those on the perfect crystal, and any on an element, but not those behind its hull of competing phases."]}}